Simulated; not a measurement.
{"formula": "Y3P2S", "space_group": "Immm", "property": "electric field gradients and quadrupole couplings", "method": {"name": "r²SCAN", "program": "dft", "known_error": "In our tests on 74 crystals, 83 quadrupole couplings of various elements lay typically 10% from the measured ones, and within 25% four times in five, though small ones can be far off."}, "notes": ["The gradients are for atoms at rest. Vzz is the tensor's principal value of largest size. A coupling is the size of eQVzz/h, for the isotope's tabulated quadrupole moment Q (Stone, IAEA, INDC(NDS)-0833, 2021). A site's number counts its element's sites in the structure's order."], "caution": "Some of these results are doubtful; see the notes after them.", "values": {"sites": {"Y1": {"Vzz_1e21_V_per_m2": 6.11, "asymmetry": 0.04}, "Y2": {"Vzz_1e21_V_per_m2": -3.35, "asymmetry": 0.2}, "P": {"Vzz_1e21_V_per_m2": -0.32, "asymmetry": 0.99}, "S": {"Vzz_1e21_V_per_m2": 0.69, "asymmetry": 0.87, "Vzz_axis": "along a", "isotope": "33S", "quadrupole_coupling_size_MHz": 1.15, "highest_NQR_line_MHz": 0.646}}}, "structure": {"cell": {"a": 3.985, "b": 5.624, "c": 11.953}, "sites": [["Y", "2a", 0, 0, 0], ["Y", "4i", 0, 0, 0.329], ["P", "4j", 0.5, 0, 0.1656], ["S", "2d", 0.5, 0, 0.5]], "relaxed_in": "r²SCAN", "starting_structure": "a calculated one from the Open Quantum Materials Database"}, "ground_state": {"method": "r²SCAN", "program": "dft", "energy_above_hull_meV_per_atom": 0, "magnetic_order": "none"}, "notes_on_the_results": {"notes": ["By Löwdin's projections, S's p orbital along the axis of Vzz holds 1.60 electrons, and the two across it 1.60 each on average. These counts move charge from anions to cations, so they compare only between sites with like neighbours, and to about 0.03 electron. In our tests an imbalance of under 0.2 electron followed the gradient poorly.", "At Y1, Y2 and P, a coarser mesh of k-points may change the gradient by up to a quarter, or by 0.04 × 10²¹ V/m² where it is small.", "Where the asymmetry is near 1, Vzz's sign and axis say little."]}, "run_times": {"this_property": ["r²SCAN single point with electric field gradients, 2 runs (6 atoms): 6 s (1,536 k-points) and 11 s (3,000 k-points) on 16 vCPUs (AMD EPYC).", "r²SCAN single point (6 atoms, 648 k-points): 9 s on 4 vCPUs (AMD EPYC).", "Together these used 5.1 vCPU-minutes."]}}